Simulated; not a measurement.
{"formula": "Sr3Al2Sb4", "space_group": "C2/m", "property": "band gap", "method": {"name": "HSE06, without phonons or spin–orbit coupling, but for the values that name the coupling", "program": "dft", "known_error": "In our tests on 27 semiconductors to which it gave under 1 eV, HSE06 missed the measured gap by 0.2 eV on average."}, "notes": ["HSE06's band edges were sought on its k-mesh, at points where the ground state's bands lie at or near their edges, and where its own levels pointed to a narrower gap. So a place that symmetry doesn't fix is usually taken from those bands, and is only rough.", "The change that spin–orbit coupling makes to the gap is from HSE06 made self-consistent with it.", "Coordinates of k are in the reciprocal axes of the conventional cell."], "caution": "Some of these results are doubtful; see the notes after them.", "structure": {"cell": {"a": 16.776, "b": 4.415, "c": 8.085, "beta": 109.47}, "sites": [["Sr", "2a", 0, 0, 0], ["Sr", "4i", 0.1242, 0, 0.5437], ["Al", "4i", 0.3282, 0, 0.017], ["Sb", "4i", 0.2149, 0, 0.2032], ["Sb", "4i", 0.4744, 0, 0.2755]], "relaxed_in": "r²SCAN+rVV10", "starting_structure": "a calculated one from the Open Quantum Materials Database"}, "values": {"band_gap_eV": 0.06, "gap_type": "indirect", "valence_top_at": "near k = (1, 0.14, 0)", "conduction_bottom_at": "zone-boundary point k = (1, 0, 0)", "least_direct_gap_eV": 0.18, "least_direct_gap_at": "zone-boundary point k = (1, 0, 0)", "band_gap_with_spin_orbit_eV": 0.06, "least_direct_gap_with_spin_orbit_eV": 0.16}, "ground_state": {"method": "r²SCAN+rVV10", "program": "dft", "energy_above_hull_meV_per_atom": 51, "band_gap_eV": 0.0, "band_gap_with_spin_orbit_eV": 0.0, "magnetic_order": "none"}, "notes_on_the_results": {"notes": ["At their nearest, the two edges' k-points lie 0.20 Å⁻¹ apart.", "In so narrow a gap the coupling may have inverted the bands, which this calculation doesn't check.", "The remaining notes are on the crystal's structure and ground state.", "The crystal lies 51 meV per atom above another structure of this formula, one built by analogy with a form of Sr₃Al₂As₄, in space group C2/c.", "The ground state's bands, in r²SCAN+rVV10, touch or overlap only slightly, and that functional can close a real gap."]}, "run_times": {"this_property": ["HSE06 single point with band energies, 8 runs (9 atoms): from 7 s (16 k-points, bands at 3 k-points) to 34 s (72 k-points, bands at 5 k-points) on 16 vCPUs, summing to 2.3 min.", "HSE06+SOC single point with band energies, 3 runs (9 atoms, 36 k-points): from 79 s to 3.2 min (both of those: bands at 5 k-points) on 16 vCPUs, summing to 7.2 min.", "Together these used 2.5 vCPU-hours."]}}